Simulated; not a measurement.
{"step": "Al(CH3CH(CH2)CH3)(iPr-amd)* → Al(iPr-amd)* + CH3CH(CH2)CH3*", "abbreviations": {"CH3CH(CH2)CH3": "isobutyl, C4H9", "iPr-amd": "N,N'-diisopropylacetamidinate, C8H17N2"}, "face": "CoAl(110)", "about": "Part of a network of reactions for the thermal atomic layer deposition of CoAl on itself. The slab was cut from the crystal at rev-vdW-DF2's lattice (a = 2.839 Å), and is 6.2 Å thick, with its lowest 50% of atoms held and Al and Co outermost. It's the face that NiAl and RhAl have lowest in rev-vdW-DF2, and its surface energy is 5% above that of CoAl's own lowest, (210), at the middle of the film's range of chemical potentials. In rev-vdW-DF2's tests of this slab with Cl, CO and an adatom, a finer k-mesh than the energies' moved an energy of adsorption by up to 0.02 eV (0.8%), a wider cell (where the site was the same) by 0.006 eV (0.3%), and more held layers by 0.04 eV (1.9%), where the percentages are of those energies' mean size. The clean slab has no moment in rev-vdW-DF2, but r²SCAN+rVV10 has a magnetic state that is 41 meV an atom lower, which isn't used.", "method": "Plane-wave PAW DFT in our DFT code. rev-vdW-DF2 made the structures and vibrations, from starts that learned potentials proposed, and r²SCAN+rVV10, optB88-vdW and RPBE are single points on those structures. optB88-vdW is close kin to rev-vdW-DF2, so their agreement shows little, and RPBE has no dispersion, so it binds large fragments too weakly. A star marks what is adsorbed. Each fragment is alone in its cell on a clean face, where a film that grows is crowded and rough. Energies are electronic, with no zero-point energy unless they say so. The slab is Al56Co56, with its lowest 56 atoms held, in a cell of 1.60 nm² by 25 Å, with a dipole correction. Its k-mesh is 2×2 shifted for structures and 2×2 shifted for energies, which are extrapolated from a Gaussian smearing of 0.2 eV. Each energy had a search for lower electronic states. rev-vdW-DF2's also tested for a magnet, and the other methods have spin only where it found one. Wavenumbers are with the slab held still, so by the reduced mass the stretch of a bond to one of its atoms is too low, by up to about half where that atom is much the lighter. Reactants and products are each at their lowest found, and apart, from runs that aren't among those timed here. Atoms count as bonded within 1.22 times the sum of their covalent radii plus 0.1 Å, and hollows of different stacking aren't told apart.", "search": "The learned potential PET-MAD began 18 scans and 40 guesses with the bonds half made, and refined the lowest, which it also tried at 24 other places. Another learned potential climbed from 32 copies of the lowest tops. DFT tried 3 of the lowest paths, and a lower one may exist. Moves between sites and conformers are taken to be faster than the step. One calculator jumped between all these structures, which is the likely cause of any warning on its trajectory's energy.", "known_errors": ["Against 15 barriers of small molecules on Ru, Rh, Ir and NiAl, derived from measurements (three are those of functionals that match molecular beams, one of them RPBE), the mean absolute error was 0.41 eV (46% of the mean size) in rev-vdW-DF2, 0.50 (55%) in r²SCAN+rVV10, 0.35 (39%) in optB88-vdW and 0.16 (18%) in RPBE. On average rev-vdW-DF2 put the 7 from the gas 0.56 eV (77%) too low, the 5 splittings on the surface 0.29 eV (31%) too low and the 3 recombinations 0.28 eV (22%) too high. In rev-vdW-DF2, 29 differences between them of over 0.2 eV (0.87 on average) were 58% off, and 86% had the right sign. So rev-vdW-DF2 missed our pass mark (0.2 eV and 25%, with differences under 50% off and 85% right in sign). RPBE met it. Trends between faces are barely tested. No measured case had a halogen, a precursor or a large ligand, or was on Mo or a silicide.", "In all 26 whole reactions that were checked against tabulated enthalpies (of metal halides, carbonyls and RuO₄), all four methods put the way from the gaseous precursor to the film too far uphill, by a mean 1.6 to 1.9 eV a molecule (47% to 57% of the mean size). Their spread doesn't show this error, and how it's shared among the steps is unknown.", "A random 162 steps were searched again on PET-MAD alone, about three times as hard and from another seed. In rev-vdW-DF2 its top was over 0.1 eV lower (about 14% of a typical barrier) in 24, and that much higher in 11. Only 10 of the lower ones were converged saddles that lead to the products, and those were at most 0.5 eV lower.", "As a test of the program alone, VASP made r²SCAN+rVV10 single points on the same structures for 1099 steps of smaller fragments without spin. Its barriers differed from our DFT code's by a mean 0.004 eV (0.6% of their mean size), and by at most 0.03."], "outcome": "The top is a saddle that was converged on DFT's forces, with a negative curvature along its mode. DFT relaxations from its two sides gave the structures before and after it. Those could stop at 0.05 eV/Å, so either may be a shelf and no true minimum.", "top_above_the_reactants_eV": {"rev-vdW-DF2": 0.1, "r²SCAN+rVV10": -0.03, "optB88-vdW": 0.23, "RPBE": -0.12, "range": "0.35 eV, 292% of their mean size (0.26 eV without RPBE)"}, "reaction_energy_eV": {"rev-vdW-DF2": -0.36, "r²SCAN+rVV10": -0.54, "optB88-vdW": -0.17, "RPBE": -0.74, "range": "0.57 eV, 126% of their mean size (0.37 eV without RPBE)", "signs": "agree"}, "rates": {"about": "By transition-state theory, at kT/h over the highest in free energy of the top and the two sides, with no tunnelling, diffusion or count of equivalent paths. Where two fragments meet, a constant is per site, and is to be multiplied by both coverages. The adsorbate's atoms vibrate harmonically on a rigid slab, with imaginary modes and those under 50 cm⁻¹ raised to that, which understates the entropy of what is loosely bound.", "°C": [200, 300, 400], "forward": {"rev-vdW-DF2_zero_point_change_to_the_top_eV": -0.04, "rev-vdW-DF2_prefactor_over_the_top_at_300_°C_per_s": "1.1e+14", "log10_rate_constant_per_s": {"rev-vdW-DF2": [13.0, 13.1, 13.1], "r²SCAN+rVV10": [13.0, 13.1, 13.1], "optB88-vdW": [11.9, 12.4, 12.7], "RPBE": [13.0, 13.1, 13.1], "range": [1.1, 0.7, 0.4], "range_without_RPBE": [1.1, 0.7, 0.4]}}, "backward": {"rev-vdW-DF2_zero_point_change_to_the_top_eV": 0.02, "rev-vdW-DF2_prefactor_over_the_top_at_300_°C_per_s": "1.4e+12", "log10_rate_constant_per_s": {"rev-vdW-DF2": [6.8, 7.5, 8.1], "r²SCAN+rVV10": [4.8, 5.9, 6.7], "optB88-vdW": [7.7, 8.4, 9.0], "RPBE": [2.7, 4.2, 5.2], "range": [5.0, 4.2, 3.8], "range_without_RPBE": [2.9, 2.5, 2.3]}}}, "in_rev-vdW-DF2": {"apart": {"Al(CH3CH(CH2)CH3)(iPr-amd)*": "Al to 1 Al and 1 Co; N to 1 Al", "Al(iPr-amd)*": "Al to 2 Al and 2 Co", "CH3CH(CH2)CH3*": "C to 1 Al and 2 Co"}, "along_the_path": {"before": {"eV_against_the_top_on_the_structures_mesh": -0.04, "parting_Al1–C2_Å": 2.55, "bonded": "Al to 2 Al and 2 Co; C to 1 Co; H to 1 Co"}, "top": {"eV_against_the_top_on_the_structures_mesh": 0.0, "parting_Al1–C2_Å": 3.36, "bonded": "Al to 2 Al and 2 Co; C to 1 Al and 1 Co; H to 1 Co"}, "after": {"eV_against_the_top_on_the_structures_mesh": -0.11, "parting_Al1–C2_Å": 3.62, "bonded": "Al to 2 Al and 2 Co; C to 1 Al and 2 Co; C to 1 Co; H to 1 Co"}}, "at_the_top": {"bonds_to_the_slab_Å": {"Al1–Co(s)": [2.22, 2.9], "Al1–Al(s)": [2.88, 2.97], "C2–Co(s)": [2.16], "C2–Al(s)": [2.33], "H6–Co(s)": [1.74]}, "own_bonds_Å": {"C2–C5": 1.54, "C5–H6": 1.16, "C5–C7": 1.53, "C5–C11": 1.53, "Al1–C19": 2.36, "C15–C19": 1.5, "Al1–N20": 1.94, "C19–N20": 1.35, "N20–C21": 1.46, "C21–C23": 1.53, "C21–C27": 1.53, "Al1–N31": 1.93, "C19–N31": 1.34, "N31–C32": 1.46, "C32–C34": 1.53, "C32–C38": 1.53}, "bader_charge_e": 0.46, "bader_charges_e": {"Al1": 1.87, "C2": -0.43, "C5": 0.03, "C7": 0.02, "C11": 0.02, "C15": 0.02, "C19": 0.97, "N20": -1.36, "C21": 0.39, "C23": 0.01, "C27": 0.02, "N31": -1.37, "C32": 0.37, "C34": 0.02, "C38": 0.02}, "work_function_eV": {"clean": 5.01, "with_it": 3.58}, "d_band_centre_of_the_bonded_atoms_when_clean_eV": -0.72, "largest_move_of_a_slab_atom_Å": 0.25, "wavenumbers_cm-1": "35i 28 36 39 43 51 67 73 77 81 95 102 116 140 150 160 173 188 210 220 230 235 237 246 269 278 287 290 348 378 396 405 411 428 453 468 508 528 540 564 665 787 801 820 853 865 899 900 908 919 922 924 937 1002 1003 1010 1051 1072 1098 1106 1118 1120 1143 1146 1156 1159 1225 1232 1294 1313 1335 1341 1343 1343 1346 1347 1354 1365 1366 1367 1407 1413 1421 1423 1425 1429 1432 1434 1437 1439 1441 1445 1449 1450 1455 1490 1493 2217 2790 2838 2880 2911 2916 2916 2919 2926 2937 2941 2959 2967 2977 2986 2993 2994 2997 3002 3007 3008 3008 3010 3012 3016 3088", "structure_Å": "Al1 0.00 0.00 1.89; C2 2.26 2.48 1.80; H3 1.80 1.67 2.40; H4 1.61 3.35 2.07; C5 3.66 2.77 2.37; H6 4.48 3.01 1.59; C7 3.66 4.02 3.25; H8 3.03 3.84 4.15; H9 4.68 4.27 3.59; H10 3.25 4.89 2.72; C11 4.21 1.57 3.14; H12 3.60 1.41 4.05; H13 5.26 1.73 3.44; H14 4.17 0.64 2.55; C15 0.30 -0.34 5.72; H16 -0.70 -0.57 6.11; H17 0.63 0.61 6.19; H18 0.99 -1.13 6.02; C19 0.25 -0.19 4.23; N20 -0.40 0.81 3.61; C21 -1.20 1.84 4.27; H22 -1.16 1.67 5.36; C23 -2.67 1.73 3.83; H24 -2.77 1.94 2.75; H25 -3.06 0.72 4.02; H26 -3.29 2.46 4.37; C27 -0.65 3.24 3.97; H28 0.39 3.34 4.32; H29 -0.68 3.44 2.89; H30 -1.26 4.01 4.47; N31 0.81 -1.00 3.33; C32 1.50 -2.28 3.52; H33 1.67 -2.64 2.49; C34 0.64 -3.34 4.21; H35 1.15 -4.32 4.15; H36 -0.33 -3.43 3.70; H37 0.46 -3.12 5.27; C38 2.89 -2.12 4.15; H39 3.50 -1.41 3.56; H40 2.85 -1.76 5.18; H41 3.41 -3.09 4.14; Al(s) -0.65 2.12 -0.08; Al(s) 1.71 -1.19 -0.09; Co(s) 1.78 1.33 0.03; Co(s) -0.64 -0.35 -0.20; Al(s) 1.63 3.78 -0.03; Co(s) 4.00 2.89 -0.08"}}, "notes": ["Whatever has over nine atoms other than H is in a wider cell than the rest. Each energy is taken against its own cell's clean slab.", "In r²SCAN+rVV10, RPBE the top lies below the reactants or the products, so the barrier is only the rise to the higher of those."], "run_times": ["a search for a fragment's poses with the learned potential PET-MAD (153 atoms): 2,064 s on 16 vCPUs (Intel Xeon).", "a search for a step's saddles with the learned potential PET-MAD (153 atoms): 3,579 s on 16 vCPUs (Intel Xeon).", "rev-vdW-DF2 search for a saddle and its ends in our DFT code, with the learned potential PET-MAD choosing the steps, 2 runs (153 atoms): 990 to 1,010 s each on 16 vCPUs (AMD EPYC, Intel Xeon).", "rev-vdW-DF2 relaxation of a slab in our DFT code (112 atoms): 90 s on 16 vCPUs (AMD EPYC).", "rev-vdW-DF2 single point on a slab in our DFT code, with a search for lower electronic states, 3 runs (112 to 153 atoms): 39 to 1,890 s each on 16 vCPUs (AMD EPYC).", "r²SCAN+rVV10 single point on a slab in our DFT code, with a search for lower electronic states, 2 runs (112 to 153 atoms): 209 to 229 s each on 16 vCPUs (AMD EPYC).", "optB88-vdW single point on a slab in our DFT code, with a search for lower electronic states, 2 runs (112 to 153 atoms): 59 to 100 s each on 16 vCPUs (AMD EPYC, Intel Xeon).", "RPBE single point on a slab in our DFT code, with a search for lower electronic states, 2 runs (112 to 153 atoms): 37 to 46 s each on 16 vCPUs (AMD EPYC).", "searches for saddles and their ends with a learned potential, and not DFT (153 atoms): 32 s on one shared H100.", "rev-vdW-DF2 force constants of an adsorbate by finite differences in our DFT code, 7 runs (153 atoms): 859 to 1,759 s each on 16 vCPUs (AMD EPYC, Intel Xeon)."]}